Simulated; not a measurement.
{"formula": "Ta14Ni", "space_group": "P4_2/mnm", "property": "orbital make-up of the electronic states", "method": {"name": "r²SCAN, with Löwdin's projections of the states", "program": "our DFT code", "known_error": "In our tests on 61 crystals, our DFT code and VASP agreed within 0.05 eV on a centre and 1 point on a share nine times in ten, but another choice of orbitals often changes a share by 10 to 60% of itself, and typically moves a centre by 0.1 eV, or by 0.3 for an early metal's d and 0.7 for a metal's p."}, "notes": ["Our DFT code projects the states on free atoms' orbitals, made orthogonal by Löwdin's method, and our own script averages over energy, so counts and shares are approximate.", "A shell's centre is the mean energy of the middle 80% of its filled states, over all its element's atoms, and its marks are the means around their 10% and 90% points. Its count includes its share of the bonds, so a formally empty shell has one too.", "Energies are from the Fermi level, and states are counted down to −12 eV, or −17 for Ta 5d. A shell may have gaps between its marks, so its centre is a mean and needn't be a level. Weight in a distant band can pull a mark far out, and the centre too.", "Densities of states are of both spins, and are converged to about 5%, except beside narrow peaks and in dips. Those at the Fermi level are averaged over about 0.1 eV, so beside a steep edge they take in its tail.", "The rest of the states lies in shells that aren't named, such as most elements' outer s, or in no orbital, as between the atoms. Most metals' empty p shells aren't projected on, so their neighbours' counts and shares take in part of that weight.", "These states are calculated without spin–orbit coupling, which would split Ta 5d."], "structure": {"cell": {"a": 10.07, "c": 5.283}, "sites": [["Ta", "4f", 0.3986, 0.3986, 0], ["Ta", "8i", 0.0637, 0.7465, 0], ["Ta", "8i", 0.1304, 0.4654, 0], ["Ta", "8j", 0.1846, 0.1846, 0.2521], ["Ni", "2a", 0, 0, 0]], "relaxed_in": "r²SCAN", "starting_structure": "a calculated one from the Open Quantum Materials Database"}, "values": {"filled_shells": {"Ta 5d": {"electrons_per_atom": 4.0, "centre_eV": -1.94, "lower_mark_eV": -4.1, "upper_mark_eV": -0.5}, "Ni 3d": {"electrons_per_atom": 8.7, "centre_eV": -2.47, "lower_mark_eV": -3.7, "upper_mark_eV": -1.3}}, "states_at_the_fermi_level_per_eV_per_atom": 0.83, "mean_states_per_eV_per_atom_in_ranges_from_the_fermi_level": {"−1.5 to 0 eV": 1.27, "−0.3 to 0 eV": 0.91, "0 to 0.3 eV": 0.85, "0 to 1.5 eV": 0.78}, "shares_at_the_fermi_level_percent": {"Ta 5d": 83, "Ni 3d": 5, "the rest": 12}, "states_at_the_fermi_level_per_eV_per_atom_of_its_element": {"Ta 5d": 0.74, "Ni 3d": 0.6}}, "ground_state": {"method": "r²SCAN", "program": "our DFT code", "energy_above_hull_meV_per_atom": 40, "magnetic_order": "none"}, "notes_on_the_results": {"notes": ["Within 1.5 eV of the Fermi level the density of states, per eV and atom and averaged over about 0.1 eV, is highest (1.95) at −1.35 eV. It stays above half of that from −2.48 to −0.33 eV, which reaches beyond those 1.5 eV. Within 1.5 eV of the Fermi level it is lowest (0.46) at the upper end of that range."]}, "run_times": {"this_property": ["Our DFT code, r²SCAN single point with density of states (30 atoms, 112 k-points, 637-point k-mesh for the density of states): 3.1 min on 16 vCPUs (Intel Xeon)."]}}